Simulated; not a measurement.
{"formula": "CdAl2Br6Cl2", "space_group": "P-3", "property": "effective masses", "method": {"name": "r²SCAN+rVV10 without spin–orbit coupling or phonons, as the bare bands' conductivity masses, averaged over each edge's carriers at 300 K", "program": "The DFT code and BoltzTraP2 26.3.1", "known_error": "We have no test on bands as narrow as its holes', whose masses depend strongly on the functional, and whose real carriers often hop as small polarons, while in our tests the electrons' masses of 12 semiconductors were 8% off HSE06's."}, "notes": ["A carrier's mass is the harmonic mean over directions.", "The distance to the next band is the least at one k-point, among the states within 0.1 eV of the edge.", "The remaining notes are on the crystal's structure and ground state.", "The gap of a halide in r²SCAN+rVV10 is typically 25 to 35% too narrow, by our tests."], "values": {"electron_mass_mₑ": 0.54, "electron_masses_by_direction_mₑ": {"in the ab plane": 0.53, "along c": 0.57}, "electron_density_of_states_mass_mₑ": 0.51, "effective_density_of_conduction_states_at_300_K_per_cm3": 9.2e+18, "conduction_bottom_at": "Γ", "distance_to_the_next_conduction_band_eV": 2.0, "hole_mass_mₑ": 6.1, "hole_masses_by_direction_mₑ": {"in the ab plane": 7.6, "along c": 4.4}, "hole_density_of_states_mass_mₑ": 14, "effective_density_of_valence_states_at_300_K_per_cm3": 1.4e+21, "valence_top_at": "Γ", "distance_to_the_next_valence_band_eV": 0.0}, "structure": {"cell": {"a": 6.61, "c": 9.238}, "sites": [["Cd", "1a", 0, 0, 0], ["Al", "2d", "1/3", "2/3", 0.2645], ["Br", "6g", -0.0035, 0.3385, 0.177], ["Cl", "2d", "1/3", "2/3", 0.4903]], "relaxed_in": "r²SCAN+rVV10", "starting_structure": "a calculated one from the Alexandria database"}, "ground_state": {"method": "r²SCAN+rVV10", "program": "dft", "energy_above_hull_meV_per_atom": 50, "magnetic_order": "none"}, "run_times": {"this_property": ["r²SCAN+rVV10 single point with band energies, 5 runs (11 atoms, 24 k-points): from 8 s (bands at 320 k-points) to 25 s (bands at 260 k-points) on 16 vCPUs, summing to 90 s.", "r²SCAN+rVV10 single point with band energies (11 atoms, 24 k-points, bands at 1 k-point): 9 s on 4 vCPUs (Intel Xeon).", "BoltzTraP2, band interpolation and Boltzmann transport (11 atoms, 8 bands, 528 irreducible k-points): 5 s on 4 vCPUs (AMD EPYC).", "Together these used 25 vCPU-minutes."]}}